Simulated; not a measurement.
{"formula": "SrAg4Sb2", "space_group": "R-3m", "property": "surface energy and work function", "of": {"face": "(1 0 -1 1)", "termination": "Ag, with Sb at 1.25 Å beneath it as cut"}, "method": {"name": "r²SCAN on a slab", "program": "dft"}, "notes": ["The cut isn't flat, but goes round some atoms.", "The cut breaks 14.8 Ag–Ag (2.93 to 3.25 Å), 9.8 Ag–Sb (2.81 to 3.19 Å), 9.8 Sr–Ag (3.78 Å) and 4.9 Sr–Sb (3.39 Å) bonds per nm², for the two new faces together.", "The slab is bare and stoichiometric. A learned potential (PET-OMat) chose its cut and starting positions, from which r²SCAN relaxed it, with its middle held.", "The values leave out spin–orbit coupling."], "caution": "Some of these results are doubtful; see the notes after them.", "structure": {"cell": {"a": 4.747, "c": 25.348}, "sites": [["Sr", "3a", 0, 0, 0], ["Ag", "6c", 0, 0, 0.1431], ["Ag", "6c", 0, 0, 0.4359], ["Sb", "6c", 0, 0, 0.2548]], "relaxed_in": "r²SCAN", "starting_structure": "a measured one from the Crystallography Open Database", "slab": {"atoms": 28, "thickness_A": 16.2, "surface_cell": {"a": 4.75, "b": 8.88, "gamma": 105.5}}}, "values": {"surface_energy_J_per_m2": null, "work_function_eV": null}, "ground_state": {"method": "r²SCAN", "program": "dft", "energy_above_hull_meV_per_atom": 14, "magnetic_order": "none"}, "notes_on_the_results": {"notes": ["More than 3.5 Å below the face, neighbouring atoms move 0.5 Å against each other as the slab relaxes, so it may no longer be a piece of this crystal. So its figures are unreliable, and none is given as a value."], "on_the_method": {"known_error": "None applies, since it gives no value."}}, "run_times": {"this_property": ["The learned potential PET-OMat, first guess at the structure, which DFT may not use (7 atoms): 10 s on 4 vCPUs (AMD EPYC).", "The learned potential PET-OMat, screening and relaxations of candidate slabs, 3 runs (at most 112 atoms): from 30 s (1 face) to 5.6 min (14 faces) on 16 vCPUs, summing to 7.7 min.", "r²SCAN relaxation in a fixed cell, 4 runs (cell with vacuum): from 13 s (14 atoms, 64 k-points, 4 steps) to 1.7 min (28 atoms, 40 k-points, 6 steps) on 16 vCPUs (AMD EPYC), summing to 4.2 min.", "r²SCAN single point, 4 runs: from 62 s (14 atoms, 672 k-points) to 76 s (28 atoms, 84 k-points, cell with vacuum) on 16 vCPUs (AMD EPYC), summing to 4.6 min.", "r²SCAN single point, 4 runs: from 37 s (14 atoms, 144 k-points, cell with vacuum) to 2.0 min (7 atoms, 1,344 k-points) on 4 vCPUs (AMD EPYC), summing to 5.2 min.", "Together these used 4.8 vCPU-hours.", "These runs were for 4 cuts of its faces together."]}}